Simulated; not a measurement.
{"step": "Si2H6* → SiH3SiH2* + H*", "face": "IrSi(011)", "about": "Part of a network of reactions for the thermal atomic layer deposition of IrSi on itself. The slab was cut from the crystal at rev-vdW-DF2's lattice (a = 5.556, b = 3.295, c = 6.265 Å), and is 7.4 Å thick, with its lowest 50% of atoms held and Si outermost. In rev-vdW-DF2 it had the lowest surface energy, by only 1 to 3%, of 38 endings of 9 low-index faces that aren't polar, each in its smallest cell, at chemical potentials midway between those of the film's equilibria with its two neighbouring solids. In rev-vdW-DF2's tests of this slab with Cl, CO and an adatom, a finer k-mesh than the energies' moved an energy of adsorption by up to 0.03 eV (1.6%), and more held layers by 0.07 eV (4.1%), where the percentages are of those energies' mean size.", "method": "Plane-wave PAW DFT in our DFT code. rev-vdW-DF2 made the structures and vibrations, from starts that learned potentials proposed, and r²SCAN+rVV10, optB88-vdW and RPBE are single points on those structures. optB88-vdW is close kin to rev-vdW-DF2, so their agreement shows little, and RPBE has no dispersion, so it binds large fragments too weakly. A star marks what is adsorbed. Each fragment is alone in its cell on a clean face, where a film that grows is crowded and rough. Energies are electronic, with no zero-point energy unless they say so. The slab is Ir48Si48, with its lowest 48 atoms held, in a cell of 1.57 nm² by 25 Å, with a dipole correction. Its k-mesh is 2×2 shifted for structures and 2×2 shifted for energies, which are extrapolated from a Gaussian smearing of 0.2 eV. Each energy had a search for lower electronic states. rev-vdW-DF2's also tested for a magnet, and the other methods have spin only where it found one. Wavenumbers are with the slab held still, so by the reduced mass the stretch of a bond to one of its atoms is too low, by up to about half where that atom is much the lighter. Reactants and products are each at their lowest found, and apart, from runs that aren't among those timed here. For a metal complex that any cycle doses, a whole silane, H2, O2, O3 and N2O, that is only among the forms in which it lands from the gas. Free molecules and solids were relaxed in rev-vdW-DF2 too, in cells and meshes of their own, and each method has one cutoff for them and the slab. Atoms count as bonded within 1.22 times the sum of their covalent radii plus 0.1 Å, and hollows of different stacking aren't told apart.", "search": "The learned potential PET-MAD began 18 scans and 40 guesses with the bonds half made, and refined the lowest, which it also tried at 24 other places. Another learned potential climbed from 32 copies of the lowest tops. DFT tried 2 of the lowest paths, and a lower one may exist. Moves between sites and conformers are taken to be faster than the step. One calculator jumped between all these structures, which is the likely cause of any warning on its trajectory's energy.", "known_errors": ["Against 15 barriers of small molecules on Ru, Rh, Ir and NiAl, derived from measurements (three are those of functionals that match molecular beams, one of them RPBE), the mean absolute error was 0.41 eV (46% of the mean size) in rev-vdW-DF2, 0.50 (55%) in r²SCAN+rVV10, 0.35 (39%) in optB88-vdW and 0.16 (18%) in RPBE. On average rev-vdW-DF2 put the 7 from the gas 0.56 eV (77%) too low, the 5 splittings on the surface 0.29 eV (31%) too low and the 3 recombinations 0.28 eV (22%) too high. In rev-vdW-DF2, 29 differences between them of over 0.2 eV (0.87 on average) were 58% off, and 86% had the right sign. So rev-vdW-DF2 missed our pass mark (0.2 eV and 25%, with differences under 50% off and 85% right in sign). RPBE met it. Trends between faces are barely tested. No measured case had a halogen, a precursor or a large ligand, or was on Mo or a silicide.", "A random 162 steps were searched again on PET-MAD alone, about three times as hard and from another seed. In rev-vdW-DF2 its top was over 0.1 eV lower (about 14% of a typical barrier) in 24, and that much higher in 11. Only 10 of the lower ones were converged saddles that lead to the products, and those were at most 0.5 eV lower.", "As a test of the program alone, VASP made r²SCAN+rVV10 single points on the same structures for 1099 steps of smaller fragments without spin. Its barriers differed from our DFT code's by a mean 0.004 eV (0.6% of their mean size), and by at most 0.03."], "outcome": "The top is a saddle that was converged on DFT's forces, with a negative curvature along its mode. DFT relaxations from its two sides gave the structures before and after it. Those could stop at 0.05 eV/Å, so either may be a shelf and no true minimum.", "top_above_the_reactants_eV": {"r²SCAN+rVV10": 0.14, "optB88-vdW": 0.3, "RPBE": 0.34}, "top_above_the_free_molecule_eV": {"r²SCAN+rVV10": -0.39, "optB88-vdW": -0.16, "RPBE": 0.64, "signs": "differ, but only by RPBE's"}, "rates": {"about": "By transition-state theory, at kT/h over the highest in free energy of the top and the two sides, with no tunnelling, diffusion or count of equivalent paths. Where two fragments meet, a constant is per site, and is to be multiplied by both coverages. The adsorbate's atoms vibrate harmonically on a rigid slab, with imaginary modes and those under 50 cm⁻¹ raised to that, which understates the entropy of what is loosely bound.", "°C": [200, 300, 400], "forward": {"rev-vdW-DF2_zero_point_change_to_the_top_eV": 0.01, "rev-vdW-DF2_prefactor_over_the_top_at_300_°C_per_s": "7.0e+11", "log10_rate_constant_per_s": {"rev-vdW-DF2": [9.1, 9.6, 9.9], "r²SCAN+rVV10": [10.2, 10.5, 10.7], "optB88-vdW": [8.5, 9.0, 9.4], "RPBE": [8.1, 8.8, 9.2], "range": [2.1, 1.7, 1.5], "range_without_RPBE": [1.7, 1.5, 1.3]}}, "backward": {"rev-vdW-DF2_zero_point_change_to_the_top_eV": -0.03, "rev-vdW-DF2_prefactor_over_the_top_at_300_°C_per_s": "7.9e+13", "log10_rate_constant_per_s": {"rev-vdW-DF2": [-10.3, -6.0, -3.0], "r²SCAN+rVV10": [-14.1, -9.1, -5.6], "optB88-vdW": [-8.1, -4.2, -1.4], "RPBE": [-8.8, -4.7, -1.9], "range": [6.0, 4.9, 4.2], "range_without_RPBE": [6.0, 4.9, 4.2]}}, "from_the_gas": {"about": "Of an ideal gas that is trapped at every collision, and then either leaves or takes this step, on 15 sites a nm².", "collisions_per_site_and_s_at_10_Pa": [10000.0, 9300.0, 8600.0], "log10_chance_per_collision": {"rev-vdW-DF2": [-1.9, -2.1, -2.3], "r²SCAN+rVV10": [-0.3, -0.7, -1.0], "optB88-vdW": [-2.4, -2.6, -2.6], "RPBE": [-10.9, -9.6, -8.6], "range": [10.6, 8.9, 7.6], "range_without_RPBE": [2.1, 1.9, 1.6]}}}, "in_rev-vdW-DF2": {"apart": {"Si2H6*": "H to 1 Ir", "H*": "H to 1 Ir", "SiH3SiH2*": "Si to 2 Ir; Si to 1 Ir and 1 Si; H to 1 Si"}, "along_the_path": {"before": {"eV_against_the_top_on_the_structures_mesh": -0.19, "parting_Si1–H3_Å": 1.54, "bonded": "no bond to the slab"}, "top": {"eV_against_the_top_on_the_structures_mesh": 0.0, "parting_Si1–H3_Å": 1.64, "bonded": "Si to 1 Si; H to 1 Si"}, "after": {"eV_against_the_top_on_the_structures_mesh": -1.19, "parting_Si1–H3_Å": 2.74, "bonded": "Si to 1 Ir; H to 1 Si (×2); Si to 1 Si"}}, "at_the_top": {"bonds_to_the_slab_Å": {"Si1–Si(s)": [2.76], "H3–Si(s)": [1.67]}, "own_bonds_Å": {"Si1–H2": 1.52, "Si1–H3": 1.64, "Si1–H4": 1.49, "Si1–Si5": 2.37, "Si5–H6": 1.5, "Si5–H7": 1.49, "Si5–H8": 1.5}, "bader_charge_e": -0.13, "bader_charges_e": {"Si1": 1.67, "H2": -0.61, "H3": -0.72, "H4": -0.62, "Si5": 2.06, "H6": -0.63, "H7": -0.64, "H8": -0.64}, "work_function_eV": {"clean": 4.95, "with_it": 4.73}, "largest_move_of_a_slab_atom_Å": 0.05, "wavenumbers_cm-1": "129i 48 88 102 116 202 282 383 399 458 546 648 697 811 868 884 901 1257 1520 2016 2100 2137 2166 2169", "structure_Å": "Si1 0.00 0.00 2.22; H2 -0.10 0.66 3.58; H3 -0.54 1.45 1.69; H4 1.44 0.00 1.86; Si5 -1.12 -2.01 2.74; H6 -0.62 -2.25 4.14; H7 -0.84 -3.20 1.89; H8 -2.59 -1.73 2.81; Si(s) -0.71 1.53 0.03"}}, "notes": ["Si2H6* is taken as it lands from the gas, with no full bond from its Si to the slab. A form with one may be much lower, and may be the one in which it lands on another face.", "In RPBE the reactant lies above the free molecule at this structure, so that method's rates here mean little."], "doubts": ["Some of these results are doubtful; see the notes after them."], "notes_on_the_results": {"doubts": ["On PET-MAD the molecule broke as it landed in 13 of 40 tries, so it probably also has a faster way to split than this one."]}, "run_times": ["a search for a fragment's poses with the learned potential PET-MAD (104 atoms): 330 s on 16 vCPUs (Intel Xeon).", "a search for a step's saddles with the learned potential PET-MAD (104 atoms): 2,732 s on 16 vCPUs (AMD EPYC).", "rev-vdW-DF2 search for a saddle and its ends in our DFT code, with the learned potential PET-MAD choosing the steps, 3 runs (104 atoms): 763 to 3,511 s each on 16 vCPUs (AMD EPYC, Intel Xeon).", "rev-vdW-DF2 relaxation of a slab in our DFT code (96 atoms): 55 s on 16 vCPUs (AMD EPYC).", "rev-vdW-DF2 single point on a slab in our DFT code, with a search for lower electronic states, 3 runs (96 to 104 atoms): 29 to 376 s each on 16 vCPUs (AMD EPYC).", "r²SCAN+rVV10 single point on a slab in our DFT code, with a search for lower electronic states, 2 runs (96 to 104 atoms): 116 to 137 s each on 16 vCPUs (AMD EPYC).", "optB88-vdW single point on a slab in our DFT code, with a search for lower electronic states, 2 runs (96 to 104 atoms): 31 to 57 s each on 16 vCPUs (AMD EPYC, Intel Xeon).", "RPBE single point on a slab in our DFT code, with a search for lower electronic states, 2 runs (96 to 104 atoms): 21 to 31 s each on 16 vCPUs (AMD EPYC).", "searches for saddles and their ends with a learned potential, and not DFT (104 atoms): 28 s on one shared H100.", "rev-vdW-DF2 relaxation of a held top in our DFT code, with the learned potential PET-MAD choosing the steps (104 atoms): 113 s on 16 vCPUs (AMD EPYC).", "rev-vdW-DF2 force constants of an adsorbate by finite differences in our DFT code, 2 runs (104 atoms): 826 to 3,345 s each on 16 vCPUs (Intel Xeon)."]}